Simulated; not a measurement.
{"material": "amorphous Zn₇₁Mg₂₉ oxide", "family": "amorphous oxide semiconductors", "design": {"base": "Zn", "second": "Mg", "second_percent": 29, "third": null, "third_percent": 0, "fourth": null, "fourth_percent": 0}, "nominal_atomic_percent": {"Mg": 14.5, "O": 50.0, "Zn": 35.5}, "method": "One cell of this glass, which learned potentials quenched from the melt and DFT then relaxed. One cell's values scatter about the glass's. Springs kept the hot anions from pairing. So fast a quench leaves more disorder than a real glass has, and the composition may really crystallise or unmix. VASP then calculated the cells in r²SCAN+rVV10 at one k-point, without spin. A cell counts as relaxed if no force is over 0.15 eV/Å. A learned potential proposes how the ions follow a strain or a field, and directions in which it slides are pinned. That can leave one cell's modulus a fifth too high. The moduli are Voigt's averages, an upper bound. Neighbours are counted within 1.32 times the cation's usual distance to its three nearest anions, and their means are over the cations. The mean bond length averages each kind of bond's median. The formation energy is from the elements' crystals and molecules, whose runs had their own cutoff and k-meshes, with no correction. The electrons' responses are plain r²SCAN's. ε∞ is from our DFT code, by perturbation theory on a 3×3×3 mesh, with the cells as VASP had relaxed them. The ions' part of κ is VASP's, with Born charges from a finite field at one k-point. The spectrum is VASP's, of independent electrons on a 3×3×3 mesh, with the empty bands raised by HSE06's shift. Tauc's line is fitted where α is 30,000 to 200,000 per cm, and no gap is given where it ends well below the cells' lowest transitions. The index is at 633 nm, from our DFT code's ε∞, with that spectrum's dispersion.", "check_against_measurements": {"summary": "Against measurements on dense films and bulk glasses of oxides and oxynitrides, this method's mean error, and its root-mean-square error in a change, were: density 1% low and 5% (45 cases); Young's modulus 18% low and 21% (29 cases); index 1% high and 3% (34 cases); dielectric constant κ 3% low and 37% (76 cases); Tauc gap 13% low and 23% (31 cases, and 1 with no value). Over amorphous materials of all sorts, they were 1% high and 2% for 50 bond lengths, and 1% high and 13% for 53 coordination numbers. No formation energy or thermal conductivity was compared. Those cases had ε∞ from VASP's finite field at one k-point, so the index and κ with our DFT code's ε∞ haven't been compared with measurements.", "properties": {"density": {"bar": "met", "least_change_taken_as_resolved": "12%"}, "Young's modulus": {"bar": "missed, with an error in a change of 21% (23% among films), against a bar of 11% and 64% for predicting no change", "least_change_taken_as_resolved": "26%"}, "refractive index": {"bar": "missed, with an error in a change of 4.1% among films, against a bar of 3.5% and 19% for predicting no change", "least_change_taken_as_resolved": "7%"}, "dielectric constant κ": {"bar": "missed, with an error in a change of 37% (45% among films), against a bar of 15% and 90% for predicting no change", "least_change_taken_as_resolved": "57%"}, "mean bond length": {"bar": "missed, with an error in a change of 2.7% among films, against a bar of 2% and 22% for predicting no change", "least_change_taken_as_resolved": "4%"}, "mean coordination number": {"bar": "missed, with an error in a change of 13% (15% among films), against a bar of 10% and 69% for predicting no change", "least_change_taken_as_resolved": "17%"}}}, "atoms_in_the_cell": {"Mg": 14, "O": 49, "Zn": 35}, "density_g_per_cm3": 4.925, "youngs_modulus_gpa": 101.552, "mean_coordination": 4.163, "mean_bond_length_angstrom": 1.986, "formation_energy_ev_per_atom": -1.904, "static_dielectric_constant": 11.863, "refractive_index": 2.025, "bulk_modulus_gpa": 116.212, "shear_modulus_gpa": 37.491, "electronic_dielectric_constant": 3.9, "hse06_gap_between_levels_at_gamma_ev": 2.452, "failures": [], "structure_from_the_learned_potential": {"cubic_cell_side_angstrom": 10.486, "positions_angstrom": {"Mg": [[4.594, 8.005, 1.457], [9.971, 7.931, 8.099], [7.478, 8.793, 6.625], [8.137, 3.696, 5.509], [5.357, 6.341, 5.768], [6.235, 2.427, 9.883], [7.193, 5.644, 3.106], [9.877, 0.412, 3.012], [9.475, 0.702, 6.326], [10.418, 6.032, 5.82], [1.955, 0.478, 5.122], [8.529, 0.279, 9.053], [3.572, 0.498, 0.195], [5.426, 6.908, 8.81]], "O": [[8.247, 4.086, 3.594], [6.924, 4.818, 8.902], [7.985, 1.769, 5.687], [2.005, 3.666, 8.043], [4.689, 3.638, 10.232], [2.167, 6.033, 10.095], [2.87, 9.792, 3.838], [5.688, 4.524, 2.251], [0.073, 5.597, 1.967], [0.063, 2.231, 2.442], [4.045, 4.82, 5.021], [2.841, 0.148, 6.806], [5.827, 6.911, 0.28], [4.219, 8.494, 8.755], [0.112, 9.248, 2.028], [7.596, 1.926, 8.566], [0.991, 6.538, 7.417], [8.146, 7.221, 2.242], [3.711, 7.642, 5.837], [8.04, 0.908, 2.4], [7.503, 3.182, 0.755], [5.993, 10.071, 7.151], [0.587, 7.397, 4.378], [6.408, 7.31, 7.213], [0.51, 4.359, 4.919], [10.146, 3.907, 9.79], [5.63, 9.441, 2.364], [4.257, 5.599, 7.934], [2.594, 2.254, 4.639], [9.053, 7.319, 6.362], [2.677, 4.185, 2.448], [9.936, 0.942, 10.261], [0.909, 8.921, 9.13], [6.664, 4.802, 6.008], [9.048, 9.701, 7.521], [9.343, 4.423, 6.972], [5.889, 6.809, 3.931], [3.467, 1.481, 1.854], [2.374, 1.23, 9.386], [9.115, 6.911, 9.615], [3.157, 7.051, 2.556], [7.869, 9.374, 4.717], [7.506, 9.459, 10.132], [3.106, 9.134, 0.695], [0.315, 1.579, 7.408], [5.459, 0.714, 10.332], [5.642, 1.777, 3.838], [4.889, 2.505, 6.998], [0.051, 0.02, 4.822]], "Zn": [[6.881, 8.357, 3.421], [0.72, 2.268, 9.323], [4.425, 0.331, 3.152], [7.238, 0.672, 4.253], [2.01, 5.763, 1.539], [7.713, 7.635, 0.303], [5.768, 9.734, 9.087], [6.536, 1.415, 6.976], [3.318, 4.562, 9.299], [0.133, 9.691, 0.189], [2.542, 7.832, 4.342], [6.938, 2.878, 2.647], [4.395, 5.654, 3.262], [0.573, 3.315, 6.606], [4.522, 2.857, 5.056], [6.219, 4.945, 0.308], [6.797, 0.005, 1.181], [0.808, 5.173, 8.747], [2.329, 4.261, 4.48], [2.567, 7.962, 9.67], [4.218, 3.272, 1.593], [3.203, 1.959, 7.75], [9.153, 2.242, 0.986], [9.717, 5.579, 0.281], [1.951, 2.276, 2.714], [8.529, 3.645, 8.641], [2.038, 9.203, 2.235], [9.779, 8.716, 5.115], [1.432, 10.451, 8.1], [5.609, 4.221, 7.526], [2.821, 6.487, 7.065], [10.124, 4.044, 3.144], [10.032, 7.381, 2.688], [7.815, 5.954, 7.248], [4.206, 9.242, 6.867]]}}, "structure_relaxed_by_dft": {"cubic_cell_side_angstrom": 10.479, "positions_angstrom": {"Mg": [[4.584, 8.008, 1.455], [9.973, 7.913, 8.088], [7.483, 8.775, 6.611], [8.126, 3.694, 5.503], [5.362, 6.347, 5.767], [6.23, 2.433, 9.875], [7.187, 5.638, 3.108], [9.855, 0.408, 3.006], [9.473, 0.713, 6.319], [10.411, 6.036, 5.808], [1.957, 0.485, 5.122], [8.528, 0.271, 9.041], [3.568, 0.503, 0.189], [5.412, 6.907, 8.81]], "O": [[8.248, 4.088, 3.594], [6.921, 4.798, 8.897], [7.98, 1.772, 5.682], [1.998, 3.676, 8.035], [4.689, 3.629, 10.243], [2.16, 6.027, 10.083], [2.87, 9.782, 3.85], [5.689, 4.519, 2.268], [0.073, 5.594, 1.96], [0.055, 2.221, 2.444], [4.031, 4.835, 5.028], [2.835, 0.142, 6.802], [5.812, 6.907, 0.285], [4.222, 8.495, 8.752], [0.106, 9.248, 2.028], [7.583, 1.91, 8.564], [0.984, 6.537, 7.402], [8.144, 7.201, 2.231], [3.715, 7.624, 5.844], [8.027, 0.917, 2.396], [7.494, 3.196, 0.752], [6.002, 10.053, 7.137], [0.596, 7.395, 4.376], [6.409, 7.302, 7.225], [0.507, 4.367, 4.918], [10.134, 3.898, 9.792], [5.624, 9.437, 2.358], [4.26, 5.589, 7.946], [2.592, 2.258, 4.636], [9.04, 7.313, 6.348], [2.667, 4.174, 2.439], [9.927, 0.946, 10.241], [0.899, 8.902, 9.119], [6.654, 4.8, 5.995], [9.059, 9.694, 7.504], [9.331, 4.42, 6.968], [5.897, 6.814, 3.938], [3.465, 1.472, 1.855], [2.371, 1.231, 9.374], [9.105, 6.877, 9.585], [3.16, 7.046, 2.551], [7.875, 9.371, 4.707], [7.51, 9.451, 10.123], [3.099, 9.136, 0.696], [0.318, 1.585, 7.396], [5.457, 0.721, 10.321], [5.64, 1.78, 3.837], [4.878, 2.5, 6.994], [0.054, 0.038, 4.812]], "Zn": [[6.884, 8.36, 3.407], [0.728, 2.277, 9.317], [4.425, 0.331, 3.161], [7.227, 0.672, 4.255], [2.006, 5.76, 1.536], [7.709, 7.625, 0.292], [5.765, 9.727, 9.08], [6.521, 1.41, 6.966], [3.316, 4.543, 9.306], [0.137, 9.688, 0.186], [2.561, 7.823, 4.343], [6.946, 2.866, 2.646], [4.401, 5.663, 3.265], [0.576, 3.32, 6.599], [4.521, 2.869, 5.05], [6.211, 4.943, 0.315], [6.79, 0.011, 1.175], [0.79, 5.187, 8.752], [2.322, 4.264, 4.464], [2.565, 7.961, 9.661], [4.228, 3.262, 1.617], [3.191, 1.953, 7.729], [9.149, 2.249, 0.977], [9.658, 5.547, 0.298], [1.942, 2.266, 2.701], [8.526, 3.624, 8.629], [2.034, 9.221, 2.24], [9.794, 8.719, 5.122], [1.42, 10.439, 8.097], [5.6, 4.216, 7.515], [2.82, 6.439, 7.049], [10.125, 4.04, 3.141], [10.028, 7.373, 2.695], [7.818, 5.941, 7.269], [4.205, 9.233, 6.858]]}}, "run_times": ["r²SCAN response to a field in our DFT code, 4 runs (98 to 102 atoms): 24 to 31 s each on one H100."]}